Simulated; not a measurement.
{"series": "Guests making the same hops into vacancies of amorphous Ru₅₀Ta₅₀, in which only the guest changes", "guest": "Nb", "host": "amorphous Ru₅₀Ta₅₀", "what": "One Nb atom on a site of Ru or Ta, hopping into a vacancy of that site's element beside it. A real glass needn't diffuse by vacancies, which can close up, above all when it's warm.", "method": "Plane-wave PAW DFT in our DFT code, in neutral cells at the host's own lattice, with a Gaussian smearing of 0.1 eV and no vibrational terms. r²SCAN relaxed the atoms to about 0.025 eV/Å, and ran climbing-image elastic bands to 0.06, at the one k-point (¼, ¼, ¼) and without the program's default test that a top has only one unstable direction. Its energies are single points with a search for lower electronic states, on a shifted 2×2×2 mesh, with a smooth cutoff centred on 510 eV, and are extrapolated to no smearing. PBEsol and RPBE have the same structures, scaled to the host's volume in that functional, with no relaxation or search of their own, so a very low barrier can come out negative. They start from r²SCAN's state, or for a foreign guest from V to Ni afresh, with a moment on it.", "search": "The learned potential PET-MAD-S 1.6 tried 24 random vacancies, each with up to three of its nearest like atoms. 15 stayed open at both ends of a hop with a barrier, and each took its easiest such hop. r²SCAN ran 12 of them for the host's own atom, and these are among those that it confirmed. So they aren't a fair sample of all its sites, and probably favour that atom over a guest. A guest starts from that atom's band. The potential also relaxed three bowed paths for it, and r²SCAN ran the lowest that went another way, if that was about as low. Other neighbours' hops, and the vacancy's way back round the guest, weren't tried.", "definitions": "The substitution energy is that of exchanging a host atom for the guest, with both elements as reservoirs. It and the binding count from any lower state to which the host relaxed once its atom was put back (host_settled_by_eV). A vacancy's formation energy is against its own element too. The binding is positive where the guest makes the vacancy cheaper to form. The barrier is the path's top over its start. The activation over the host's own atom is the guest's barrier, less that atom's on the same hop and less the binding. An element's reference is its crystal, relaxed in each functional: body-centred cubic Nb; hexagonal close-packed Ru; body-centred cubic Ta. A rate is (kT/h) exp(−barrier/kT), with that prefactor assumed, for a guest that is already at the start. It ignores the hop back, and so is no rate of diffusion. Neighbours lie within 0.45 Å of the sum of the two covalent radii. Charges and volumes are Bader's, and are null where the program warned of unstable basins at or beside the guest, and for Be, whose charges proved erratic. Moments are Hirshfeld's, and in a host that is otherwise no magnet a small one on the cell alone may be an artefact. atoms_near lists those within 3.6 Å of the guest, by their x, y and z from it in Å. band is at the one k-point, and gives each image's distance of the guest from its start in Å, and its energy in eV. Of the other bands, an unfinished one was usually stopped as too high, so its top is no saddle, and one to no well ends under 0.05 eV below its top. band's_warnings are the program's own codes. estimated_change_at_a_relaxed_volume_eV comes from the pressures and the bulk modulus, and isn't included in any value.", "lab_check": "This missed its check. In 14 cases in glasses of metals alone, changes between guests in the main method's mean activation over the host's own atom were set against those in measured activation energies of diffusion (Hahn et al., 1987; Dörner and Mehrer, 1991; Sharma et al., 1994; Faupel et al., 2003). They were off by a mean of 0.28 eV, or 99% of their measured size, and 3 of the 6 over 0.3 eV had the right sign. No barrier, binding, substitution energy or vacancy's energy was checked by itself.", "known_errors": "Sites differ, and one guest's barriers in one host scatter by a median 60% of their mean. A missed path leaves a barrier too high. Twice as many bowed paths from another seed moved 48 barriers by a mean of 0.000 eV (0.0% of their mean size). Going from the one k-point to the mesh moved 1309 barriers of voids and vacancies by a mean of 0.05 eV (5% of their mean size), and a 3×3×3 mesh then moved 16 voids' barriers by a mean of 0.02 eV (1% of their mean size). VASP's r²SCAN, on the same structures, differed from 23 barriers by a mean of 0.005 eV (0.5% of their mean size). The test of a top's order left 13 voids' barriers unchanged, 12 of them in metallic glasses. Three more, in trial cells of nitrides, gave no comparison, as the repeat found a lower start. No larger cell was tried.", "the_host": {"cells": "3 periodic cells with no surface, chosen from four or five for a low energy and no strong Bragg peak, though so small a cell can be partly ordered or demixed. Learned potentials quenched them from the melt (NEP89, under 1 GPa, at about 9 K/ps; PET-MAD-S 1.6 at about 60 and 70 K/ps). The learned PET-MAD-S 1.6 annealed each briefly and kept whichever of 550 or more local disturbances, swaps of unlike atoms among them, lowered it, and r²SCAN relaxed it to about zero stress. Such a glass can still settle further, and a deposited film can be more porous, less pure or crystalline.", "atoms_in_a_cell": {"Ru": 50, "Ta": 50}, "in_r²SCAN_without_spin": {"density_g_cm3": 14.5, "one_cell's_rough_bulk_modulus_GPa": 250, "states_at_the_Fermi_level_per_eV_and_atom": 0.72, "mean_Bader_charges_e": {"Ru": -1.0, "Ta": 1.0}}}, "over_the_hops": {"on_Ru_sites": {"substitution_energy_eV": {"count": 2, "mean": {"r²SCAN": 0.58, "PBEsol": 0.59, "RPBE": 0.53}, "r²SCAN's_range": [0.55, 0.62], "r²SCAN's_standard_error": 0.04, "methods'_agreement_beyond_0.05_eV": {"on_each_member's_sign": {"agree": 2, "disagree": 0}, "on_each_pair's_order": {"agree": 1, "disagree": 0}}}, "binding_to_the_vacancy_eV": {"count": 1, "mean": {"r²SCAN": -0.07, "PBEsol": 0.01, "RPBE": -0.04}, "methods'_agreement_beyond_0.05_eV": {"on_each_member's_sign": {"agree": 0, "disagree": 0, "too_close_to_tell": 1}}}, "barrier_eV": {"count": 2, "mean": {"r²SCAN": 0.37, "PBEsol": 0.31, "RPBE": 0.32}, "r²SCAN's_range": [0.12, 0.61], "r²SCAN's_standard_error": 0.25, "methods'_agreement_beyond_0.05_eV": {"on_each_member's_sign": {"agree": 2, "disagree": 0}, "on_each_pair's_order": {"agree": 1, "disagree": 0}}}, "activation_over_the_host's_own_atom_eV": {"count": 1, "mean": {"r²SCAN": -0.52, "PBEsol": -0.57, "RPBE": -0.44}, "methods'_agreement_beyond_0.05_eV": {"on_each_member's_sign": {"agree": 1, "disagree": 0}}}}, "on_Ta_sites": {"substitution_energy_eV": {"count": 2, "mean": {"r²SCAN": 0.05, "PBEsol": 0.06, "RPBE": 0.06}, "r²SCAN's_range": [-0.02, 0.12], "r²SCAN's_standard_error": 0.07, "methods'_agreement_beyond_0.05_eV": {"on_each_member's_sign": {"agree": 1, "disagree": 0, "too_close_to_tell": 1}, "on_each_pair's_order": {"agree": 1, "disagree": 0}}}, "binding_to_the_vacancy_eV": {"count": 2, "mean": {"r²SCAN": 0.02, "PBEsol": 0.01, "RPBE": 0.01}, "r²SCAN's_range": [0.01, 0.03], "r²SCAN's_standard_error": 0.01, "methods'_agreement_beyond_0.05_eV": {"on_each_member's_sign": {"agree": 0, "disagree": 0, "too_close_to_tell": 2}, "on_each_pair's_order": {"agree": 0, "disagree": 0, "too_close_to_tell": 1}}}, "barrier_eV": {"count": 2, "mean": {"r²SCAN": 0.78, "PBEsol": 0.71, "RPBE": 0.74}, "r²SCAN's_range": [0.49, 1.08], "r²SCAN's_standard_error": 0.29, "methods'_agreement_beyond_0.05_eV": {"on_each_member's_sign": {"agree": 2, "disagree": 0}, "on_each_pair's_order": {"agree": 1, "disagree": 0}}}, "activation_over_the_host's_own_atom_eV": {"count": 2, "mean": {"r²SCAN": -0.07, "PBEsol": -0.04, "RPBE": -0.04}, "r²SCAN's_range": [-0.13, -0.01], "r²SCAN's_standard_error": 0.06, "methods'_agreement_beyond_0.05_eV": {"on_each_member's_sign": {"agree": 1, "disagree": 0, "too_close_to_tell": 1}, "on_each_pair's_order": {"agree": 1, "disagree": 0}}}}}, "hops": [{"hop": 1, "cell": 1, "between_sites_of": "Ru", "no_binding": "The guest's places with and without the vacancy are 1.2 Å apart, so the difference between two sites might count as binding.", "barrier_eV": {"r²SCAN": 0.12, "PBEsol": 0.1, "RPBE": 0.07}, "end_over_start_eV": {"r²SCAN": -0.51, "PBEsol": -0.59, "RPBE": -0.57}, "substitution_energy_eV": {"r²SCAN": 0.62, "PBEsol": 0.63, "RPBE": 0.57}, "barrier_of_the_host's_own_atom_eV": {"r²SCAN": 0.21, "PBEsol": 0.24, "RPBE": 0.19}, "vacancy's_formation_energy_with_no_guest_eV": {"r²SCAN": 2.15, "PBEsol": 2.3, "RPBE": 2.03}, "log10_of_the_hop's_rate_per_s": {"100 °C": {"r²SCAN": 11.3, "PBEsol": 11.6, "RPBE": 11.9, "spread": 0.6}, "400 °C": {"r²SCAN": 12.3, "PBEsol": 12.4, "RPBE": 12.6, "spread": 0.3}}, "in_r²SCAN": {"with_no_vacancy": {"distance_from_the_site_Å": 0.1, "neighbours": {"Ru": {"count": 7, "shortest_Å": 2.54, "mean_Å": 2.86}, "Ta": {"count": 6, "shortest_Å": 2.75, "mean_Å": 2.9}}, "charge_e": 0.8, "volume_Å³": 13.6, "moment_μB": 0.0}, "at_the_start": {"neighbours": {"Ru": {"count": 6, "shortest_Å": 2.4, "mean_Å": 3.16}, "Ta": {"count": 8, "shortest_Å": 2.61, "mean_Å": 3.04}}, "charge_e": 0.47, "volume_Å³": 16.8, "moment_μB": 0.0, "atoms_near": "Ru -1.46 -1.85 -0.44; Ta 0.86 1.93 1.53; Ta 0.65 -1.40 -2.33; Ta 2.34 1.06 -1.21; Ta -2.15 0.36 1.84; Ru 2.72 -1.56 -0.39; Ta -0.08 1.52 -2.80; Ru -0.61 -2.33 2.09; Ta 2.02 -1.03 2.30; Ru 0.66 3.01 -0.99; Ta -2.34 -0.11 -2.44; Ta 0.70 -3.32 0.19; Ru -1.36 3.10 0.86; Ru -0.01 0.03 3.50"}, "at_the_top": {"neighbours": {"Ru": {"count": 5, "shortest_Å": 2.39, "mean_Å": 3.13}, "Ta": {"count": 8, "shortest_Å": 2.67, "mean_Å": 3.08}}, "charge_e": 0.44, "volume_Å³": 17.1, "moment_μB": 0.0, "atoms_near": "Ru -1.05 -2.13 -0.20; Ta 1.25 1.57 1.76; Ta -1.83 0.07 2.17; Ta 1.00 -1.66 -2.09; Ta 0.28 1.28 -2.61; Ta 2.67 0.75 -0.93; Ru 1.01 2.75 -0.76; Ta -1.99 -0.37 -2.26; Ru -0.95 2.82 1.17; Ru -0.27 -2.59 2.36; Ru 3.04 -1.79 -0.13"}, "moving_most_across_the_top": "the guest", "at_the_end": {"neighbours": {"Ru": {"count": 6, "shortest_Å": 2.6, "mean_Å": 2.84}, "Ta": {"count": 7, "shortest_Å": 2.68, "mean_Å": 3.09}}, "charge_e": 0.63, "volume_Å³": 15.4, "moment_μB": 0.0}, "jump_Å": 1.79, "neighbours_left_behind": 5, "other_atoms_that_moved_over_1_Å": [], "band": [[0.0, 0.0], [0.2, 0.05], [0.5, 0.13], [0.9, -0.1], [1.2, -0.34], [1.5, -0.42], [1.8, -0.45]], "moved_with_spin": false, "rise_in_the_cell's_pressure_from_start_to_top_GPa": 0.01, "estimated_change_at_a_relaxed_volume_eV": {"barrier": 0.0}}}, {"hop": 2, "cell": 1, "between_sites_of": "Ta", "barrier_eV": {"r²SCAN": 0.49, "PBEsol": 0.49, "RPBE": 0.49}, "end_over_start_eV": {"r²SCAN": -0.7, "PBEsol": -0.67, "RPBE": -0.62}, "substitution_energy_eV": {"r²SCAN": -0.02, "PBEsol": -0.01, "RPBE": -0.01}, "binding_to_the_vacancy_eV": {"r²SCAN": 0.01, "PBEsol": -0.01, "RPBE": 0.0}, "activation_over_the_host's_own_atom_eV": {"r²SCAN": -0.01, "PBEsol": 0.03, "RPBE": 0.02}, "barrier_of_the_host's_own_atom_eV": {"r²SCAN": 0.49, "PBEsol": 0.47, "RPBE": 0.48}, "vacancy's_formation_energy_with_no_guest_eV": {"r²SCAN": 2.5, "PBEsol": 2.61, "RPBE": 2.3}, "log10_of_the_hop's_rate_per_s": {"100 °C": {"r²SCAN": 6.3, "PBEsol": 6.3, "RPBE": 6.2, "spread": 0.1}, "400 °C": {"r²SCAN": 9.5, "PBEsol": 9.5, "RPBE": 9.4, "spread": 0.1}}, "in_r²SCAN": {"with_no_vacancy": {"distance_from_the_site_Å": 0.1, "neighbours": {"Ru": {"count": 7, "shortest_Å": 2.74, "mean_Å": 2.98}, "Ta": {"count": 7, "shortest_Å": 2.58, "mean_Å": 2.98}}, "charge_e": 0.73, "volume_Å³": 14.7, "moment_μB": 0.0}, "at_the_start": {"neighbours": {"Ru": {"count": 8, "shortest_Å": 2.77, "mean_Å": 3.0}, "Ta": {"count": 6, "shortest_Å": 2.58, "mean_Å": 3.0}}, "charge_e": 0.83, "volume_Å³": 15.0, "moment_μB": 0.0, "atoms_near": "Ta -1.50 0.66 1.99; Ta 1.44 -0.56 -2.19; Ru 2.11 1.79 0.03; Ru -1.98 1.92 -0.51; Ru 1.22 -2.51 -0.32; Ru -2.81 -0.64 -0.03; Ru 0.24 -1.51 2.48; Ta -1.26 -2.69 0.81; Ta 0.15 2.20 -2.22; Ru -1.15 -2.19 -1.97; Ta 0.09 3.18 0.41; Ru 3.23 -0.43 -0.34; Ta -1.82 0.09 -2.78; Ru 0.68 2.04 2.67"}, "at_the_top": {"neighbours": {"Ru": {"count": 6, "shortest_Å": 2.43, "mean_Å": 2.8}, "Ta": {"count": 7, "shortest_Å": 2.82, "mean_Å": 3.38}}, "charge_e": 1.02, "volume_Å³": 15.9, "moment_μB": 0.0, "atoms_near": "Ru -0.76 -1.75 1.50; Ru 1.10 2.08 -1.17; Ru 2.21 -0.29 -1.48; Ru -0.36 2.20 1.59; Ru 0.10 -2.42 -1.39; Ta -2.63 0.70 0.76; Ta 0.13 -0.49 -3.17; Ta 2.34 -2.39 0.15; Ta -1.01 3.24 -0.64; Ta -0.94 0.35 3.34; Ta -2.31 -2.65 -0.39; Ru 3.30 1.15 0.61"}, "moving_most_across_the_top": "the guest", "at_the_end": {"neighbours": {"Ru": {"count": 9, "shortest_Å": 2.48, "mean_Å": 2.95}, "Ta": {"count": 5, "shortest_Å": 2.91, "mean_Å": 3.19}}, "charge_e": 1.07, "volume_Å³": 14.7, "moment_μB": 0.0}, "jump_Å": 2.82, "neighbours_left_behind": 8, "other_atoms_that_moved_over_1_Å": [], "band": [[0.0, 0.0], [0.1, -0.01], [0.2, -0.02], [0.8, 0.21], [1.3], [1.5, 0.47], [2.0, 0.25], [2.6, -0.46], [2.8, -0.63]], "band's_warnings": ["neb_end_point"], "moved_with_spin": false, "rise_in_the_cell's_pressure_from_start_to_top_GPa": 0.08, "estimated_change_at_a_relaxed_volume_eV": {"barrier": 0.0}}}, {"hop": 3, "cell": 2, "between_sites_of": "Ru", "barrier_eV": {"r²SCAN": 0.61, "PBEsol": 0.52, "RPBE": 0.56}, "end_over_start_eV": {"r²SCAN": 0.08, "PBEsol": 0.09, "RPBE": 0.11}, "substitution_energy_eV": {"r²SCAN": 0.55, "PBEsol": 0.55, "RPBE": 0.5}, "binding_to_the_vacancy_eV": {"r²SCAN": -0.07, "PBEsol": 0.01, "RPBE": -0.04}, "activation_over_the_host's_own_atom_eV": {"r²SCAN": -0.52, "PBEsol": -0.57, "RPBE": -0.44}, "barrier_of_the_host's_own_atom_eV": {"r²SCAN": 1.19, "PBEsol": 1.08, "RPBE": 1.04}, "vacancy's_formation_energy_with_no_guest_eV": {"r²SCAN": 2.29, "PBEsol": 2.21, "RPBE": 2.06}, "log10_of_the_hop's_rate_per_s": {"100 °C": {"r²SCAN": 4.6, "PBEsol": 5.8, "RPBE": 5.3, "spread": 1.2}, "400 °C": {"r²SCAN": 8.6, "PBEsol": 9.2, "RPBE": 8.9, "spread": 0.6}}, "in_r²SCAN": {"with_no_vacancy": {"distance_from_the_site_Å": 0.2, "neighbours": {"Ru": {"count": 5, "shortest_Å": 2.5, "mean_Å": 2.76}, "Ta": {"count": 8, "shortest_Å": 2.73, "mean_Å": 3.03}}, "charge_e": 0.68, "volume_Å³": 14.6, "moment_μB": 0.0}, "at_the_start": {"neighbours": {"Ru": {"count": 4, "shortest_Å": 2.55, "mean_Å": 2.74}, "Ta": {"count": 8, "shortest_Å": 2.77, "mean_Å": 3.04}}, "charge_e": 0.6, "volume_Å³": 15.9, "moment_μB": 0.0, "atoms_near": "Ru -0.11 0.18 2.54; Ru 1.74 -1.69 1.21; Ru -0.79 -0.87 -2.50; Ta 2.43 1.17 0.64; Ta -2.61 -0.90 -0.61; Ta 0.12 2.87 -0.47; Ru -1.96 1.53 -1.58; Ta -2.17 1.73 1.04; Ta 0.50 -2.73 -1.06; Ta -0.98 -2.45 1.53; Ta 0.89 1.21 -2.80"}, "at_the_top": {"neighbours": {"Ru": {"count": 5, "shortest_Å": 2.52, "mean_Å": 3.0}, "Ta": {"count": 8, "shortest_Å": 2.66, "mean_Å": 3.17}}, "charge_e": 0.68, "volume_Å³": 16.5, "moment_μB": 0.0, "atoms_near": "Ru 0.44 -1.36 2.07; Ta 1.18 1.64 1.73; Ta -0.84 -2.62 -0.37; Ru -2.17 -0.49 -1.74; Ta -0.57 1.69 -2.20; Ru -1.39 0.63 2.61; Ta 2.03 -2.26 -0.45; Ru 1.43 2.65 -0.76; Ta -1.18 3.04 0.43; Ta 3.34 0.41 -0.75; Ru -0.22 -2.06 -2.83; Ta 2.89 -0.70 1.90"}, "moving_most_across_the_top": "the guest", "at_the_end": {"neighbours": {"Ru": {"count": 5, "shortest_Å": 2.91, "mean_Å": 3.01}, "Ta": {"count": 8, "shortest_Å": 2.68, "mean_Å": 2.97}}, "charge_e": 0.53, "volume_Å³": 16.2, "moment_μB": 0.0}, "jump_Å": 2.81, "neighbours_left_behind": 7, "other_atoms_that_moved_over_1_Å": [], "band": [[0.0, 0.0], [0.1, 0.03], [0.6, 0.1], [0.8, 0.09], [1.1, 0.18], [1.6], [2.2, 0.19], [2.6, -0.08], [2.8, -0.2], [2.8, -0.19], [2.8, -0.19]], "moved_with_spin": false, "rise_in_the_cell's_pressure_from_start_to_top_GPa": -0.36, "estimated_change_at_a_relaxed_volume_eV": {"barrier": 0.0}}}, {"hop": 4, "cell": 3, "between_sites_of": "Ta", "barrier_eV": {"r²SCAN": 1.08, "PBEsol": 0.93, "RPBE": 0.99}, "end_over_start_eV": {"r²SCAN": -0.5, "PBEsol": -0.69, "RPBE": -0.46}, "substitution_energy_eV": {"r²SCAN": 0.12, "PBEsol": 0.13, "RPBE": 0.13}, "binding_to_the_vacancy_eV": {"r²SCAN": 0.03, "PBEsol": 0.03, "RPBE": 0.02}, "activation_over_the_host's_own_atom_eV": {"r²SCAN": -0.13, "PBEsol": -0.11, "RPBE": -0.11}, "barrier_of_the_host's_own_atom_eV": {"r²SCAN": 1.18, "PBEsol": 1.02, "RPBE": 1.07}, "vacancy's_formation_energy_with_no_guest_eV": {"r²SCAN": 3.33, "PBEsol": 3.53, "RPBE": 3.11}, "log10_of_the_hop's_rate_per_s": {"100 °C": {"r²SCAN": -1.7, "PBEsol": 0.3, "RPBE": -0.5, "spread": 2.0}, "400 °C": {"r²SCAN": 5.1, "PBEsol": 6.2, "RPBE": 5.7, "spread": 1.1}}, "in_r²SCAN": {"with_no_vacancy": {"distance_from_the_site_Å": 0.0, "neighbours": {"Ru": {"count": 9, "shortest_Å": 2.63, "mean_Å": 2.88}, "Ta": {"count": 6, "shortest_Å": 2.88, "mean_Å": 3.2}}, "charge_e": 1.17, "volume_Å³": 13.7, "moment_μB": 0.0}, "at_the_start": {"neighbours": {"Ru": {"count": 9, "shortest_Å": 2.61, "mean_Å": 2.89}, "Ta": {"count": 5, "shortest_Å": 2.87, "mean_Å": 3.21}}, "charge_e": 1.14, "volume_Å³": 14.3, "moment_μB": 0.0, "atoms_near": "Ru -2.43 0.10 0.94; Ru -1.83 -0.89 -1.66; Ru 1.28 0.39 -2.33; Ru -1.21 2.43 0.10; Ta 1.70 -0.19 2.31; Ru 1.15 -2.47 1.03; Ru 1.00 -2.19 -1.73; Ru -0.75 1.28 2.65; Ta -1.25 1.56 -2.49; Ru 2.89 1.35 0.05; Ta 3.01 -1.12 -0.43; Ru -1.18 -1.63 2.63; Ta 1.10 2.63 1.71; Ta 1.27 2.87 -1.35"}, "at_the_top": {"neighbours": {"Ru": {"count": 6, "shortest_Å": 2.47, "mean_Å": 2.65}, "Ta": {"count": 4, "shortest_Å": 3.31, "mean_Å": 3.36}}, "charge_e": 1.13, "volume_Å³": 15.3, "moment_μB": 0.0, "atoms_near": "Ru 2.06 -1.09 0.83; Ru -0.46 -0.15 2.46; Ru -1.19 0.83 -2.05; Ru -1.79 1.60 0.76; Ru 1.75 -0.64 -2.00; Ru 1.57 2.01 -1.86; Ta 2.28 1.34 1.99; Ta 1.28 -2.98 -0.80; Ta -0.25 -1.78 -2.83; Ta -3.36 0.17 -0.73; Ru -0.21 3.54 -0.24"}, "moving_most_across_the_top": "the guest", "at_the_end": {"neighbours": {"Ru": {"count": 10, "shortest_Å": 2.53, "mean_Å": 2.95}, "Ta": {"count": 5, "shortest_Å": 2.97, "mean_Å": 3.18}}, "charge_e": 1.17, "volume_Å³": 14.1, "moment_μB": 0.0}, "jump_Å": 3.12, "neighbours_left_behind": 9, "other_atoms_that_moved_over_1_Å": [], "band": [[0.0, 0.0], [0.2, 0.11], [0.6, 0.36], [1.1, 0.76], [1.7, 1.18], [2.3, 0.65], [2.9, -0.25], [3.1, -0.48]], "moved_with_spin": false, "rise_in_the_cell's_pressure_from_start_to_top_GPa": -0.47, "estimated_change_at_a_relaxed_volume_eV": {"barrier": -0.02}}}], "run_times": ["r²SCAN relaxations and elastic bands in our DFT code, for a hop into a vacancy, 4 runs (99 atoms): 35 to 49 s each on one H200.", "searches for lower electronic states, and single points in r²SCAN, PBEsol and RPBE, in our DFT code, 7 runs (99 to 100 atoms): 46 to 170 s each on one H200.", "a search for paths on the learned potential PET-MAD-S 1.6, 4 runs (99 atoms): 498 to 705 s each on 4 vCPUs (AMD EPYC).", "r²SCAN relaxations and elastic bands in our DFT code, for a hop into a vacancy, 4 runs (99 atoms): 37 to 64 s each on one H100.", "searches for lower electronic states, and single points in r²SCAN, PBEsol and RPBE, in our DFT code, 8 runs (99 to 100 atoms): 57 to 195 s each on one H100.", "r²SCAN relaxations in our DFT code, of a guest on the host's site, 4 runs (100 atoms): 135 to 744 s each on 8 vCPUs (AMD EPYC, Intel Xeon).", "r²SCAN relaxation of an element's crystal in our DFT code, 3 runs (1 to 2 atoms): 9 to 12 s each on 8 vCPUs (AMD EPYC).", "PBEsol relaxation of an element's crystal in our DFT code, 3 runs (1 to 2 atoms): 7 to 9 s each on 8 vCPUs (AMD EPYC).", "RPBE relaxation of an element's crystal in our DFT code, 3 runs (1 to 2 atoms): 6 to 9 s each on 8 vCPUs (AMD EPYC)."]}